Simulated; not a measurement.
{"formula": "Rb2TiSi3O9", "space_group": "P6_3/m", "property": "relaxed structure and formation energy", "method": {"name": "r²SCAN", "program": "dft", "known_error": "On oxides and halides in our tests, it missed measured formation enthalpies by 0.07 eV per atom and volumes by 1% on average. Its competing phases and elements may have used one too. Put on one zero, their energies agreed within 0.13 meV per atom in nine of ten, but about one magnetic run in fifty ended in another state."}, "notes": ["A learned potential took the relaxation's first steps, and DFT finished it. No distortion of lower symmetry was looked for, except any that an order of spins or orbitals brings, so the crystal may be unstable against one.", "The hull is built from a list of measured and predicted phases of these elements, in the same method. Most of those were relaxed by a learned potential and then loosely by DFT, which in a few left the potential's cell as it was.", "In our tests the cohesive energies of 22 transition metals missed by 0.4 eV per atom on average, and a compound carries its elements' errors in proportion.", "A label such as O1 counts that element's sites, in the structure's order.", "The formation energy is relative to bcc Rb, ω-Ti (lower in r²SCAN than its usual form), diamond Si and O₂ molecules.", "Our list of phases has no other structure of this formula, so none was compared.", "In a wide-gap oxide of Ti, V, Nb, Ta, Mo or W, the gap in r²SCAN is typically 0 to 15% below the measured edge of absorption, by our tests."], "values": {"formation_energy_eV_per_atom": -2.969, "energy_above_hull_meV_per_atom": 0, "cohesive_energy_eV_per_atom": 6.02, "band_gap_eV": 3.77, "gap_is_direct": true, "least_direct_gap_eV": 3.77, "density_g_per_cm3": 3.6, "volume_Å3_per_atom": 13.75, "magnetic_order": "none", "dimensions_of_bonding": 3, "is_polar": false, "nearest_neighbours_Å": {"Si–O": 1.6, "Ti–O": 1.95, "Rb–O": 2.94}, "neighbours": {"Rb": "12 O at 2.94 to 3.44 Å", "Ti": "6 O at 1.95 Å [TiO₆ octahedron]", "Si": "4 O (2 at 1.60, 1 at 1.65 and 1 at 1.66 Å) [SiO₄ tetrahedron, angles 106 to 118°]", "O1": "2 Si at 1.65 and 1.66 Å (134° apart) and 4 Rb (2 at 3.16 and 2 at 3.44 Å)", "O2": "1 Si at 1.60 Å, 1 Ti at 1.95 Å (Si–O–Ti 145°) and 2 Rb at 2.94 and 3.10 Å"}, "shortest_distances_of_other_pairs_Å": {"Si–Si": 3.05, "Ti–Si": 3.39, "Rb–Si": 3.55, "Rb–Rb": 3.82}, "lowest_mixture_of_other_formulas": [{"formula": "Rb2TiSi6O15", "space_group": "Cc", "share_of_atoms": 0.533, "formation_energy_eV_per_atom": -2.993, "structure_is_from": "the Materials Project"}, {"formula": "Rb2Si2O5", "space_group": "P2_1/c", "share_of_atoms": 0.3, "formation_energy_eV_per_atom": -2.729, "structure_is_by_analogy": true}, {"formula": "Rb2Ti4O9", "space_group": "C2/m", "share_of_atoms": 0.167, "formation_energy_eV_per_atom": -3.107, "structure_is_from": "Alexandria"}], "energy_above_that_mixture_meV_per_atom": -36}, "measured": ["Measured at an unlisted temperature: a = 6.896 Å and c = 9.943 Å (Choisnet et al., Journal of Solid State Chemistry, 1973; COD 1001112). The relaxed volume is 0.7% larger. In the measured cell, the relaxed fractional coordinates put every atom within 0.04 Å of its measured place.", "Measured: volume 13.65 Å³/atom (diffraction)."], "structure": {"cell": {"a": 6.905, "c": 9.99}, "sites": [["Rb", "4f", "1/3", "2/3", 0.0586], ["Ti", "2b", 0, 0, 0], ["Si", "6h", 0.3783, 0.1371, 0.25], ["O", "6h", 0.4962, 0.4117, 0.25], ["O", "12i", 0.0344, 0.788, 0.613]], "relaxed_in": "r²SCAN", "before_relaxation": {"source": "a measured one from the Crystallography Open Database", "space_group": "P6_3/m", "cell": {"a": 6.896, "c": 9.943}, "sites": [["Rb", "4f", "1/3", "2/3", 0.0607], ["Ti", "2b", 0, 0, 0], ["Si", "6h", 0.3791, 0.1392, 0.25], ["O", "6h", 0.4956, 0.4058, 0.25], ["O", "12i", 0.0393, 0.7889, 0.615]]}}, "notes_on_the_results": {"notes": ["Through its 6 O, Ti shares corners with 6 Si. Through its 4 O, Si shares corners with 2 Ti and 2 Si (Si–O–Si 134°). That count leaves out Rb.", "The relaxed crystal is itself among the listed phases, one from the Materials Project, and the Materials Project or the COD lists a sample in its space group.", "No moments survive from a start with parallel spins.", "The band gap is direct, at M."]}, "run_times": {"relaxation_and_ground_state": ["r²SCAN single point, 2 runs (30 atoms): 7 s (48 k-points, spin-polarised) and 11 s (144 k-points) on 16 vCPUs (AMD EPYC).", "r²SCAN relaxation (30 atoms, 48 k-points, 5 steps): 9 s on 16 vCPUs (AMD EPYC).", "r²SCAN single point with band energies (30 atoms, 48 k-points, bands at 38 k-points): 10 s on 16 vCPUs (AMD EPYC).", "r²SCAN single point with band energies (30 atoms, 48 k-points, bands at 8 k-points): 20 s on 4 vCPUs (AMD EPYC).", "Together these used 11 vCPU-minutes."]}}